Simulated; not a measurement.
{"formula": "YRuAsO", "space_group": "P4/nmm", "property": "orbital make-up of the electronic states", "method": {"name": "r²SCAN, with Löwdin's projections of the states", "program": "our DFT code", "known_error": "In our tests on 61 crystals, our DFT code and VASP agreed within 0.05 eV on a centre and 1 point on a share nine times in ten, but another choice of orbitals often changes a share by 10 to 60% of itself, and typically moves a centre by 0.1 eV, or by 0.3 for an early metal's d and 0.7 for a metal's p."}, "notes": ["Our DFT code projects the states on free atoms' orbitals, made orthogonal by Löwdin's method, and our own script averages over energy, so counts and shares are approximate.", "A shell's centre is the mean energy of the middle 80% of its filled states, over all its element's atoms, and its marks are the means around their 10% and 90% points. Its count includes its share of the bonds, so a formally empty shell has one too.", "What a shell has below the lowest energy that is counted, as in the 2s bands of N, O and F, is left out, so its count can be short.", "Energies are from the Fermi level, and states are counted down to −12 eV, or −17 for As 4s. A shell may have gaps between its marks, so its centre is a mean and needn't be a level. Weight in a distant band can pull a mark far out, and the centre too.", "Densities of states are of both spins, and are converged to about 5%, except beside narrow peaks and in dips. Those at the Fermi level are averaged over about 0.1 eV, so beside a steep edge they take in its tail.", "The rest of the states lies in shells that aren't named, such as most elements' outer s, or in no orbital, as between the atoms. Most metals' empty p shells aren't projected on, so their neighbours' counts and shares take in part of that weight.", "The d shell of Y is wide enough to take in part of the neighbours' states, so its weight in the filled states and at the Fermi level can be too high."], "structure": {"origin_choice": 2, "cell": {"a": 4.022, "c": 8.077}, "sites": [["Y", "2c", 0.25, 0.25, 0.3713], ["Ru", "2a", 0.75, 0.25, 0], ["As", "2c", 0.25, 0.25, 0.8352], ["O", "2b", 0.75, 0.25, 0.5]], "relaxed_in": "r²SCAN", "starting_structure": "a calculated one, made by putting other elements into a structure from the Materials Project or the Crystallography Open Database and relaxing it with the learned potential PET-OMat"}, "values": {"filled_shells": {"Y 4d": {"electrons_per_atom": 1.4, "centre_eV": -4.63, "lower_mark_eV": -6.8, "upper_mark_eV": -1.9}, "Ru 4d": {"electrons_per_atom": 7.5, "centre_eV": -2.45, "lower_mark_eV": -5.2, "upper_mark_eV": -0.6}, "As 4s": {"electrons_per_atom": 1.6, "centre_eV": -11.76, "lower_mark_eV": -12.3, "upper_mark_eV": -7.0}, "As 4p": {"electrons_per_atom": 3.5, "centre_eV": -4.05, "lower_mark_eV": -5.7, "upper_mark_eV": -1.5}, "O 2p": {"electrons_per_atom": 4.9, "centre_eV": -4.51, "lower_mark_eV": -5.6, "upper_mark_eV": -3.3}}, "states_at_the_fermi_level_per_eV_per_atom": 0.23, "mean_states_per_eV_per_atom_in_ranges_from_the_fermi_level": {"−1.5 to 0 eV": 0.61, "−0.3 to 0 eV": 0.27, "0 to 0.3 eV": 0.21, "0 to 1.5 eV": 0.18}, "shares_at_the_fermi_level_percent": {"Ru 4d": 76, "As 4p": 12, "Y 4d": 6, "O 2p": 1, "the rest": 4}, "states_at_the_fermi_level_per_eV_per_atom_of_its_element": {"Y 4d": 0.059, "Ru 4d": 0.71, "As 4s": 0.001, "As 4p": 0.11, "O 2p": 0.012}}, "ground_state": {"method": "r²SCAN", "program": "our DFT code", "energy_above_hull_meV_per_atom": 0, "magnetic_order": "none"}, "notes_on_the_results": {"notes": ["Within 1.5 eV of the Fermi level the density of states, per eV and atom and averaged over about 0.1 eV, is highest (0.98) at −1.05 eV. It stays above half of that from −1.48 to −0.43 eV. Within 1.5 eV of the Fermi level it is lowest (0.12) at +0.45 eV."]}, "run_times": {"this_property": ["Our DFT code, r²SCAN single point with density of states (8 atoms, 405 k-points, 2,048-point k-mesh for the density of states): 38 s on 4 vCPUs (AMD EPYC)."]}}